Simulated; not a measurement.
{"fragment": "Al(CH3)Cl", "formula": "AlCH3Cl", "covered_by": "O*, 12 in the cell, or 11.2 a nm²", "face": "RuAl(100)", "about": "Part of a network of reactions for the thermal atomic layer deposition of RuAl on itself. The slab was cut from the crystal at rev-vdW-DF2's lattice (a = 2.993 Å), and is 8.8 Å thick, with its lowest 57% of atoms held and Al outermost. In rev-vdW-DF2 it had the lowest surface energy of 8 endings of 5 low-index faces that aren't polar, each in its smallest cell, at chemical potentials midway between those of the film's equilibria with its two neighbouring solids. In rev-vdW-DF2's tests of this slab with Cl, CO and an adatom, a finer k-mesh than the energies' moved an energy of adsorption by up to 0.02 eV (0.9%), a wider cell (where the site was the same) by 0.02 eV (0.9%), and more held layers by 0.02 eV (1.2%), where the percentages are of those energies' mean size.", "method": "Plane-wave PAW DFT in our DFT code. rev-vdW-DF2 made the structures and vibrations, from starts that learned potentials proposed, and r²SCAN+rVV10, optB88-vdW and RPBE are single points on those structures. optB88-vdW is close kin to rev-vdW-DF2, so their agreement shows little. RPBE has no dispersion, so it binds large fragments too weakly, to the slab and to each other. A star marks what is adsorbed. Energies are electronic, with no zero-point energy unless they say so. PET-MAD ran with D3 dispersion. The slab is Al48Ru36, with its lowest 48 atoms held, in a cell of 1.07 nm² by 27.5 Å, with a dipole correction. Its k-mesh is 2×2 shifted for structures and 3×3 for energies, which are extrapolated from a Gaussian smearing of 0.2 eV. Each energy had a search for lower electronic states. rev-vdW-DF2's also tested for a magnet, and the other methods have spin only where it found one. In a bond or a structure the slab's atoms are marked (s) and the layer's (l), and z is from the slab's highest atom under the layer alone. Atoms count as bonded within 1.22 times the sum of their covalent radii plus 0.1 Å, and hollows of different stacking aren't told apart. Wavenumbers are with the slab held still, so by the reduced mass the stretch of a bond to one of its atoms is too low, by up to about half where that atom is much the lighter. The layer is held still too, so the stretch of a heavy atom's bond to one of its light atoms can be several times too low. The layer's copies are spectators, and whatever the equation names is added to them. Every structure has that same count, which stay whole on the slab but are arranged anew, and its energy is taken against the layer alone, as its own search arranged it, which needn't be the lowest way. What is added can squeeze the spectators into the rest of a small cell, which can cost more than on a wide face at this coverage. Only a metal atom that is added, bare or in a complex, may bond to spectators, and not if one of its ligands is their like. Any other bond to one counts as another species, and so as another step. Whether such a layer would form, or last at a process's temperature, isn't tested here.", "the_layer_alone_in_rev-vdW-DF2": {"copies_by_their_bonds": {"O to 3 Al": 6, "O to 2 Al": 3, "O to 2 Al and 1 Ru": 2, "O to 3 Al and 1 Ru": 1}, "it_rebuilds_the_face": "It moves atoms of the slab by up to about 1.5 Å."}, "known_errors": ["Against 9 binding energies of H, O and small molecules on Ru, Rh and Ir, derived from measurements, the mean absolute error was 0.33 eV (29% of the mean size) in rev-vdW-DF2, 0.49 (43%) in r²SCAN+rVV10, 0.33 (29%) in optB88-vdW and 0.29 (25%) in RPBE. In rev-vdW-DF2, all of them were too strong. RPBE's error is mostly that of NH₃ and two alkanes, which it binds too weakly or not at all. In rev-vdW-DF2, 7 differences between them of over 0.2 eV (0.61 on average) were 25% off, and 100% had the right sign. So rev-vdW-DF2 missed our pass mark (0.2 eV and 25%, with differences under 50% off and 85% right in sign). Trends between faces are barely tested. No measured case had a halogen, a precursor or a large ligand, or was on Mo or a compound.", "In all 26 whole reactions that were checked against tabulated enthalpies (of metal halides, carbonyls and RuO₄), all four methods put the way from the gaseous precursor to the film too far uphill, by a mean 1.6 to 1.9 eV a molecule (47% to 57% of the mean size). Their spread doesn't show this error, and how it's shared among the steps is unknown.", "That check is of clean faces. Among spectators only two values were checked, water's binding among O on Ru and CO's barrier to burning among O on Rh (with 0.44 of a layer, against the measured 0.5), and the mean absolute error was 0.18 eV (20% of the mean size) in rev-vdW-DF2, 0.33 (37%) in r²SCAN+rVV10, 0.18 (21%) in optB88-vdW and 0.27 (30%) in RPBE. These are too few for a pass.", "A lower arrangement may exist. A fragment that is no step's reactant has seldom had such a start.", "Of 161 random states and tops on covered faces, a search twice as long from another seed found one lower by over 0.1 eV for 29 (18%), by 1.12 eV at most, and only a higher one for 25. It found one for 1 of the 2 that had none.", "In 14 random cases with no spin in the narrower cells, VASP's r²SCAN+rVV10 gave the saddles' heights over their two ends within 0.008 eV of this program's on average (1.0% of their mean size), and 0.04 eV at worst."], "search": "The learned potential PET-MAD relaxed 124 starts, and then 144 changes to the lowest. Some were set aside, as two spectators came within bonding distance (8 starts); it broke up (6 starts); one of the slab's atoms left its site (3 starts). Another learned potential relaxed the lowest again. DFT relaxed 5 of the proposed structures.", "reaction": "Al(solid) + CH4(g) + HCl(g) → Al(CH3)Cl* + H2(g)", "in_rev-vdW-DF2": {"bonded": "Al to 2 Al; Cl to 1 Al; Al to a spectator's O (×2)", "bonded_on_the_clean_face": "Al to 4 Al and 1 Ru; Cl to 1 Al", "bonds_to_the_slab_Å": {"Al1–Al(s)": [3.06, 3.1], "Cl6–Al(s)": [2.35]}, "own_bonds_Å": {"Al1–C2": 1.94, "C2–H3": 1.1, "C2–H4": 1.1, "C2–H5": 1.1, "Al1–Cl6": 2.33}, "bader_charge_e": 0.85, "bader_charges_e": {"Al1": 2.42, "C2": -0.73, "H3": 0.01, "H4": 0.01, "H5": 0.01, "Cl6": -0.85}, "work_function_eV": {"the_layer_alone": 5.02, "with_it": 4.81}, "to_the_nearest_spectators_Å": ["Al1–O(l) 1.80", "Al1–O(l) 1.80", "Cl6–O(l) 3.25"], "structure_Å": "Al1 0.00 0.00 1.56; C2 -0.25 0.34 3.45; H3 -0.81 1.27 3.61; H4 -0.80 -0.47 3.94; H5 0.72 0.45 3.97; Cl6 1.16 -1.99 1.25; Al(s) 0.18 2.31 -0.50; Al(s) -1.19 -0.58 -1.20; Al(s) 1.06 -2.18 -1.09; O(l) -1.49 -0.29 0.59; O(l) 1.06 1.09 0.59; O(l) 2.25 -4.74 -0.09"}, "notes": ["Al(CH3)Cl* is bound differently on the clean face (Al to 4 Al and 1 Ru; Cl to 1 Al), so the two faces' values are of unlike states."], "doubts": ["Some of these results are doubtful; see the notes after them."], "notes_on_the_results": {"doubts": ["Al(CH3)Cl*, with the layer, moves an atom of the slab by about 1.75 Å, so it doesn't simply lie on the face as that was cut.", "The layer itself may not last. In rev-vdW-DF2 a structure of it in which one of the slab's atoms left its site lay 0.71 eV lower, and was set aside."]}, "run_times": ["a search for a fragment's layers with the learned potential PET-MAD (109 atoms): 3,048 s on 16 vCPUs (AMD EPYC).", "anneals by molecular dynamics, and relaxations with a learned potential, and not DFT (96 atoms): 109 s on one shared H100.", "relaxations with a learned potential, and not DFT, 2 runs (96 to 102 atoms): 1 to 2 s each on one shared H100.", "rev-vdW-DF2 relaxation of a slab in our DFT code, 10 runs (96 to 102 atoms): 70 to 200 s each on 16 vCPUs (AMD EPYC, Intel Xeon).", "rev-vdW-DF2 single point on a slab in our DFT code, with a search for lower electronic states, 6 runs (96 to 102 atoms): 24 to 413 s each on 16 vCPUs (AMD EPYC, Intel Xeon).", "a search for a fragment's poses with the learned potential PET-MAD (90 atoms): 649 s on 16 vCPUs (AMD EPYC).", "a search for a fragment's poses among spectators with the learned potential PET-MAD (102 atoms): 2,640 s on 16 vCPUs (Intel Xeon).", "r²SCAN+rVV10 single point on a slab in our DFT code, with a search for lower electronic states, 3 runs (96 to 102 atoms): 147 to 282 s each on 16 vCPUs (AMD EPYC, Intel Xeon).", "optB88-vdW single point on a slab in our DFT code, with a search for lower electronic states, 3 runs (96 to 102 atoms): 39 to 116 s each on 16 vCPUs (AMD EPYC, Intel Xeon).", "RPBE single point on a slab in our DFT code, with a search for lower electronic states, 3 runs (96 to 102 atoms): 38 to 51 s each on 16 vCPUs (AMD EPYC, Intel Xeon).", "rev-vdW-DF2 force constants of an adsorbate by finite differences in our DFT code (102 atoms): 519 s on 16 vCPUs (AMD EPYC)."]}